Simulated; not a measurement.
{"formula": "FeInF5", "space_group": "Immm", "property": "Bader charges", "method": {"name": "r²SCAN+U (U = 2.5 eV on Fe), with Bader's analysis of the density", "program": "our DFT code", "known_error": "In our tests on over 100 crystals, our DFT code's and VASP's mean charges of an element differed by 0.01 e in the median, and by about 0.3 e at most, in perchlorates, where our DFT code's match a calculation with all the electrons."}, "notes": ["A Bader charge is not an oxidation state: in a salt it's usually smaller, and in an alloy it also counts how the atoms share the space.", "Our own script averages the atoms' charges, and gives any maximum of the density on a bond between two like atoms of a non-metal or metalloid to those atoms.", "The remaining notes are on the crystal's structure and ground state.", "In our tests on five chlorides and bromides, the gap in r²SCAN with a U was up to 1.5 eV too narrow. We have tested no fluoride, whose gap may be several eV too narrow.", "r²SCAN+U can choose the wrong magnetic order, or give one to a crystal that really has none."], "structure": {"cell": {"a": 4.01, "b": 6.6, "c": 7.988}, "sites": [["Fe", "2a", 0, 0, 0], ["In", "2c", 0.5, 0.5, 0], ["F", "2d", 0.5, 0, 0.5], ["F", "4h", 0, 0.3127, 0.5], ["F", "4i", 0, 0, 0.2383]], "relaxed_in": "r²SCAN+U (U = 2.5 eV on Fe)", "starting_structure": "a calculated one from the Alexandria database"}, "values": {"mean_charges_e": {"Fe": 1.62, "In": 2.25, "F": -0.77}, "mean_basin_volumes_Å3": {"Fe": 11.8, "In": 10.8, "F": 16.4}}, "ground_state": {"method": "r²SCAN+U", "program": "our DFT code", "energy_above_hull_meV_per_atom": 88, "magnetic_order": "antiferromagnetic"}, "run_times": {"this_property": ["Our DFT code, r²SCAN+U single point with Bader charges (14 atoms, 180 k-points, spin-polarised): 23 s on 16 vCPUs (AMD EPYC)."]}}